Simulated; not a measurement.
{"series": "Ions by the loss of X from ZrMeX, in the gas", "what_changes": "the ligand X", "about": "These values are gathered from the members' own records, and the series may have further members that aren't given here. A pair of members is compared in the methods that have both. The methods disagree on it if two put it in opposite orders, each by more than any stated margin, and it's otherwise too close to tell if one is within that margin. Signs are counted likewise. A percentage is null where the mean size is within the margin. Agreement between methods doesn't show that they're right.", "quantities": [{"quantity": "the threshold at 0 K of dissociative attachment, with the electron on what is lost, in eV", "methods_and_checks": ["A threshold is the least energy that an electron has to bring for the parts at rest, with no barrier or resonance calculated, and a negative one means that the step gives out energy. Single points in PySCF, in a triple-zeta basis with diffuse functions (quadruple zeta for CCSD(T)), on ωB97X-D3(BJ) structures, with a shared spin–orbit shift and, unless the value is vertical, zero-point energy. A member may never have been made. Each ion has the lowest form that any start reached. Other isomers weren't searched for, and may lie lower. Thresholds of attachment aren't checked against measurements."], "members": [{"member": "e⁻ + ZrCpMe → ZrMe + Cp⁻ (X = Cp)", "note": "The methods disagree on the spin of ZrMe: the quartet is lower in PBE0-D3(BJ) and r²SCAN-D4, by up to 0.15 eV. The relaxed ZrMe is taken as the doublet in every method. In the reference determinant of CCSD(T), ZrMe is a mixture of spins (⟨S²⟩ is 1.03, against 0.75 for a pure doublet), which makes CCSD(T) and B2GP-PLYP-D3(BJ) less sure.", "ωB97M-V": 2.71, "PBE0-D3(BJ)": 2.89, "r²SCAN-D4": 2.78, "B2GP-PLYP-D3(BJ)": 2.91, "CCSD(T)": 2.8}, {"member": "e⁻ + Zr(MeCp)Me → ZrMe + MeCp⁻ (X = MeCp, methylcyclopentadienyl)", "note": "The methods disagree on the spin of ZrMe: the quartet is lower in PBE0-D3(BJ) and r²SCAN-D4, by up to 0.15 eV. The relaxed ZrMe is taken as the doublet in every method. In the reference determinant of CCSD(T), ZrMe is a mixture of spins (⟨S²⟩ is 1.03, against 0.75 for a pure doublet), which makes CCSD(T) and B2GP-PLYP-D3(BJ) less sure.", "ωB97M-V": 2.83, "PBE0-D3(BJ)": 3.01, "r²SCAN-D4": 2.9, "B2GP-PLYP-D3(BJ)": 3.05, "CCSD(T)": 2.92}, {"member": "e⁻ + ZrMe2 → ZrMe + CH3⁻ (X = Me)", "note": "The methods disagree on the spin of ZrMe: the quartet is lower in PBE0-D3(BJ) and r²SCAN-D4, by up to 0.15 eV. The relaxed ZrMe is taken as the doublet in every method. The singlet of ZrMe2 lies too close to its triplet to be sure of its spin. Its own record has more doubts.", "ωB97M-V": 2.87, "PBE0-D3(BJ)": 3.14, "r²SCAN-D4": 3.07, "B2GP-PLYP-D3(BJ)": 3.02, "CCSD(T)": 2.79}, {"member": "e⁻ + ZrMeF → ZrMe + F⁻ (X = F)", "note": "The methods disagree on the spin of ZrMe: the quartet is lower in PBE0-D3(BJ) and r²SCAN-D4, by up to 0.15 eV. The relaxed ZrMe is taken as the doublet in every method. The singlet of ZrMeF lies too close to its triplet to be sure of its spin. Its own record has more doubts.", "ωB97M-V": 3.31, "PBE0-D3(BJ)": 3.48, "r²SCAN-D4": 3.53, "B2GP-PLYP-D3(BJ)": 3.37, "CCSD(T)": 3.28}, {"member": "e⁻ + ZrMeCl → ZrMe + Cl⁻ (X = Cl)", "note": "The methods disagree on the spin of ZrMe: the quartet is lower in PBE0-D3(BJ) and r²SCAN-D4, by up to 0.15 eV. The relaxed ZrMe is taken as the doublet in every method. The singlet of ZrMeCl lies too close to its triplet to be sure of its spin. Its own record has more doubts.", "ωB97M-V": 1.57, "PBE0-D3(BJ)": 1.78, "r²SCAN-D4": 1.76, "B2GP-PLYP-D3(BJ)": 1.75, "CCSD(T)": 1.56}, {"member": "e⁻ + ZrMe(OMe) → ZrMe + OCH3⁻ (X = OMe, methoxo)", "note": "The methods disagree on the spin of ZrMe(OMe): the singlet is lower in ωB97M-V, by up to 0.04 eV. The relaxed ZrMe(OMe) is taken as the triplet in every method. The methods disagree on the spin of ZrMe: the quartet is lower in PBE0-D3(BJ) and r²SCAN-D4, by up to 0.15 eV. The relaxed ZrMe is taken as the doublet in every method. Its own record has more doubts.", "ωB97M-V": 3.41, "PBE0-D3(BJ)": 3.56, "r²SCAN-D4": 3.52, "B2GP-PLYP-D3(BJ)": 3.59, "CCSD(T)": 3.44}], "agreement": {"margin": 0.05, "all methods": {"on_each_member's_sign": {"agree": 6, "disagree": 0}, "on_each_pair's_order": {"agree": 12, "disagree": 1, "too_close_to_tell": 2}}, "PBE0-D3(BJ) against ωB97M-V": {"on_each_member's_sign": {"agree": 6, "disagree": 0}, "on_each_pair's_order": {"agree": 14, "disagree": 0, "too_close_to_tell": 1}, "mean_difference": 0.193, "mean_absolute_difference_as_percent_of_the_mean_size": 6.9, "mean_absolute_difference_in_changes_between_members_as_percent_of_their_mean_size": 6.5}, "r²SCAN-D4 against ωB97M-V": {"on_each_member's_sign": {"agree": 6, "disagree": 0}, "on_each_pair's_order": {"agree": 13, "disagree": 0, "too_close_to_tell": 2}, "mean_difference": 0.143, "mean_absolute_difference_as_percent_of_the_mean_size": 5.1, "mean_absolute_difference_in_changes_between_members_as_percent_of_their_mean_size": 11.1}, "B2GP-PLYP-D3(BJ) against ωB97M-V": {"on_each_member's_sign": {"agree": 6, "disagree": 0}, "on_each_pair's_order": {"agree": 14, "disagree": 0, "too_close_to_tell": 1}, "mean_difference": 0.165, "mean_absolute_difference_as_percent_of_the_mean_size": 5.9, "mean_absolute_difference_in_changes_between_members_as_percent_of_their_mean_size": 8.6}, "CCSD(T) against ωB97M-V": {"on_each_member's_sign": {"agree": 6, "disagree": 0}, "on_each_pair's_order": {"agree": 13, "disagree": 0, "too_close_to_tell": 2}, "mean_difference": 0.015, "mean_absolute_difference_as_percent_of_the_mean_size": 2.0, "mean_absolute_difference_in_changes_between_members_as_percent_of_their_mean_size": 11.3}}}, {"quantity": "the threshold at 0 K of dissociative ionisation, in eV", "methods_and_checks": ["A threshold is the least energy that an electron has to bring for the parts at rest, with no barrier or resonance calculated, and a negative one means that the step gives out energy. Single points in PySCF, in a triple-zeta basis with diffuse functions (quadruple zeta for CCSD(T)), on ωB97X-D3(BJ) structures, with a shared spin–orbit shift and, unless the value is vertical, zero-point energy. A member may never have been made. Each ion has the lowest form that any start reached. Other isomers weren't searched for, and may lie lower. The check that follows covers only the members that are marked as within it. On 16 measured thresholds of dissociative ionisation (of halomethanes, three hydrides and three carbonyls), ωB97M-V is off by a mean of 0.25 eV (2.1%), which passes the limit of 3% that was set beforehand, as do its trends."], "members": [{"member": "e⁻ + ZrCpMe → ZrMe⁺ + Cp + 2 e⁻ (X = Cp)", "ωB97M-V": 10.69, "PBE0-D3(BJ)": 10.7, "r²SCAN-D4": 10.61, "B2GP-PLYP-D3(BJ)": 10.84, "CCSD(T)": 10.89}, {"member": "e⁻ + Zr(MeCp)Me → ZrMe⁺ + MeCp + 2 e⁻ (X = MeCp, methylcyclopentadienyl)", "ωB97M-V": 10.63, "PBE0-D3(BJ)": 10.64, "r²SCAN-D4": 10.54, "B2GP-PLYP-D3(BJ)": 10.79, "CCSD(T)": 10.86}, {"member": "e⁻ + ZrMe2 → ZrMe⁺ + CH3 + 2 e⁻ (X = Me)", "note": "The singlet of ZrMe2 lies too close to its triplet to be sure of its spin.", "ωB97M-V": 9.12, "PBE0-D3(BJ)": 9.16, "r²SCAN-D4": 9.09, "B2GP-PLYP-D3(BJ)": 9.06, "CCSD(T)": 9.12}, {"member": "e⁻ + ZrMeF → ZrMe⁺ + F + 2 e⁻ (X = F)", "note": "The singlet of ZrMeF lies too close to its triplet to be sure of its spin.", "ωB97M-V": 12.85, "PBE0-D3(BJ)": 12.79, "r²SCAN-D4": 12.95, "B2GP-PLYP-D3(BJ)": 12.81, "CCSD(T)": 12.9}, {"member": "e⁻ + ZrMeCl → ZrMe⁺ + Cl + 2 e⁻ (X = Cl)", "note": "The singlet of ZrMeCl lies too close to its triplet to be sure of its spin.", "ωB97M-V": 11.36, "PBE0-D3(BJ)": 11.38, "r²SCAN-D4": 11.47, "B2GP-PLYP-D3(BJ)": 11.34, "CCSD(T)": 11.36}, {"member": "e⁻ + ZrMe(OMe) → ZrMe⁺ + OCH3 + 2 e⁻ (X = OMe, methoxo)", "note": "The methods disagree on the spin of ZrMe(OMe): the singlet is lower in ωB97M-V, by up to 0.04 eV. The relaxed ZrMe(OMe) is taken as the triplet in every method.", "ωB97M-V": 11.08, "PBE0-D3(BJ)": 11.02, "r²SCAN-D4": 11.05, "B2GP-PLYP-D3(BJ)": 11.18, "CCSD(T)": 11.26}], "agreement": {"margin": 0.05, "all methods": {"on_each_member's_sign": {"agree": 6, "disagree": 0}, "on_each_pair's_order": {"agree": 14, "disagree": 0, "too_close_to_tell": 1}}, "PBE0-D3(BJ) against ωB97M-V": {"on_each_member's_sign": {"agree": 6, "disagree": 0}, "on_each_pair's_order": {"agree": 15, "disagree": 0}, "mean_difference": -0.00667, "mean_absolute_difference_as_percent_of_the_mean_size": 0.3, "mean_absolute_difference_in_changes_between_members_as_percent_of_their_mean_size": 3.5}, "r²SCAN-D4 against ωB97M-V": {"on_each_member's_sign": {"agree": 6, "disagree": 0}, "on_each_pair's_order": {"agree": 15, "disagree": 0}, "mean_difference": -0.00333, "mean_absolute_difference_as_percent_of_the_mean_size": 0.7, "mean_absolute_difference_in_changes_between_members_as_percent_of_their_mean_size": 7.3}, "B2GP-PLYP-D3(BJ) against ωB97M-V": {"on_each_member's_sign": {"agree": 6, "disagree": 0}, "on_each_pair's_order": {"agree": 14, "disagree": 0, "too_close_to_tell": 1}, "mean_difference": 0.0483, "mean_absolute_difference_as_percent_of_the_mean_size": 0.8, "mean_absolute_difference_in_changes_between_members_as_percent_of_their_mean_size": 8.4}, "CCSD(T) against ωB97M-V": {"on_each_member's_sign": {"agree": 6, "disagree": 0}, "on_each_pair's_order": {"agree": 14, "disagree": 0, "too_close_to_tell": 1}, "mean_difference": 0.11, "mean_absolute_difference_as_percent_of_the_mean_size": 1.0, "mean_absolute_difference_in_changes_between_members_as_percent_of_their_mean_size": 8.9}}}, {"quantity": "the threshold at 0 K of dissociative attachment, with the electron on what remains, in eV", "methods_and_checks": ["A threshold is the least energy that an electron has to bring for the parts at rest, with no barrier or resonance calculated, and a negative one means that the step gives out energy. Single points in PySCF, in a triple-zeta basis with diffuse functions (quadruple zeta for CCSD(T)), on ωB97X-D3(BJ) structures, with a shared spin–orbit shift and, unless the value is vertical, zero-point energy. A member may never have been made. Each ion has the lowest form that any start reached. Other isomers weren't searched for, and may lie lower. Thresholds of attachment aren't checked against measurements."], "members": [{"member": "e⁻ + ZrCpMe → ZrMe⁻ + Cp (X = Cp)", "note": "In the reference determinant of B2GP-PLYP-D3(BJ), ZrMe⁻ is a mixture of spins (⟨S²⟩ is 2.21, against 2.00 for a pure triplet), which makes B2GP-PLYP-D3(BJ) less sure.", "ωB97M-V": 3.87, "PBE0-D3(BJ)": 3.92, "r²SCAN-D4": 3.78, "B2GP-PLYP-D3(BJ)": 4.15, "CCSD(T)": 3.92}, {"member": "e⁻ + Zr(MeCp)Me → ZrMe⁻ + MeCp (X = MeCp, methylcyclopentadienyl)", "note": "In the reference determinant of B2GP-PLYP-D3(BJ), ZrMe⁻ is a mixture of spins (⟨S²⟩ is 2.21, against 2.00 for a pure triplet), which makes B2GP-PLYP-D3(BJ) less sure.", "ωB97M-V": 3.81, "PBE0-D3(BJ)": 3.86, "r²SCAN-D4": 3.71, "B2GP-PLYP-D3(BJ)": 4.1, "CCSD(T)": 3.89}, {"member": "e⁻ + ZrMe2 → ZrMe⁻ + CH3 (X = Me)", "note": "The singlet of ZrMe2 lies too close to its triplet to be sure of its spin. In the reference determinant of B2GP-PLYP-D3(BJ), ZrMe⁻ is a mixture of spins (⟨S²⟩ is 2.21, against 2.00 for a pure triplet), which makes B2GP-PLYP-D3(BJ) less sure.", "ωB97M-V": 2.3, "PBE0-D3(BJ)": 2.38, "r²SCAN-D4": 2.25, "B2GP-PLYP-D3(BJ)": 2.37, "CCSD(T)": 2.15}, {"member": "e⁻ + ZrMeF → ZrMe⁻ + F (X = F)", "note": "The singlet of ZrMeF lies too close to its triplet to be sure of its spin. In the reference determinant of B2GP-PLYP-D3(BJ), ZrMe⁻ is a mixture of spins (⟨S²⟩ is 2.21, against 2.00 for a pure triplet), which makes B2GP-PLYP-D3(BJ) less sure.", "ωB97M-V": 6.03, "PBE0-D3(BJ)": 6.01, "r²SCAN-D4": 6.12, "B2GP-PLYP-D3(BJ)": 6.12, "CCSD(T)": 5.93}, {"member": "e⁻ + ZrMeCl → ZrMe⁻ + Cl (X = Cl)", "note": "The singlet of ZrMeCl lies too close to its triplet to be sure of its spin. In the reference determinant of B2GP-PLYP-D3(BJ), ZrMe⁻ is a mixture of spins (⟨S²⟩ is 2.21, against 2.00 for a pure triplet), which makes B2GP-PLYP-D3(BJ) less sure.", "ωB97M-V": 4.54, "PBE0-D3(BJ)": 4.6, "r²SCAN-D4": 4.64, "B2GP-PLYP-D3(BJ)": 4.65, "CCSD(T)": 4.39}, {"member": "e⁻ + ZrMe(OMe) → ZrMe⁻ + OCH3 (X = OMe, methoxo)", "note": "The methods disagree on the spin of ZrMe(OMe): the singlet is lower in ωB97M-V, by up to 0.04 eV. The relaxed ZrMe(OMe) is taken as the triplet in every method. In the reference determinant of B2GP-PLYP-D3(BJ), ZrMe⁻ is a mixture of spins (⟨S²⟩ is 2.21, against 2.00 for a pure triplet), which makes B2GP-PLYP-D3(BJ) less sure.", "ωB97M-V": 4.25, "PBE0-D3(BJ)": 4.24, "r²SCAN-D4": 4.21, "B2GP-PLYP-D3(BJ)": 4.49, "CCSD(T)": 4.29}], "agreement": {"margin": 0.05, "all methods": {"on_each_member's_sign": {"agree": 6, "disagree": 0}, "on_each_pair's_order": {"agree": 14, "disagree": 0, "too_close_to_tell": 1}}, "PBE0-D3(BJ) against ωB97M-V": {"on_each_member's_sign": {"agree": 6, "disagree": 0}, "on_each_pair's_order": {"agree": 15, "disagree": 0}, "mean_difference": 0.035, "mean_absolute_difference_as_percent_of_the_mean_size": 1.1, "mean_absolute_difference_in_changes_between_members_as_percent_of_their_mean_size": 3.3}, "r²SCAN-D4 against ωB97M-V": {"on_each_member's_sign": {"agree": 6, "disagree": 0}, "on_each_pair's_order": {"agree": 15, "disagree": 0}, "mean_difference": -0.015, "mean_absolute_difference_as_percent_of_the_mean_size": 1.9, "mean_absolute_difference_in_changes_between_members_as_percent_of_their_mean_size": 7.3}, "B2GP-PLYP-D3(BJ) against ωB97M-V": {"on_each_member's_sign": {"agree": 6, "disagree": 0}, "on_each_pair's_order": {"agree": 14, "disagree": 0, "too_close_to_tell": 1}, "mean_difference": 0.18, "mean_absolute_difference_as_percent_of_the_mean_size": 4.4, "mean_absolute_difference_in_changes_between_members_as_percent_of_their_mean_size": 8.5}, "CCSD(T) against ωB97M-V": {"on_each_member's_sign": {"agree": 6, "disagree": 0}, "on_each_pair's_order": {"agree": 14, "disagree": 0, "too_close_to_tell": 1}, "mean_difference": -0.0383, "mean_absolute_difference_as_percent_of_the_mean_size": 2.3, "mean_absolute_difference_in_changes_between_members_as_percent_of_their_mean_size": 8.9}}}]}